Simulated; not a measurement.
{"formula": "AgMgAlF6", "space_group": "P-31c", "property": "Seebeck coefficient against doping and temperature", "of": {"carriers": "electrons"}, "method": {"name": "Boltzmann equation at a constant relaxation time, on r²SCAN's bands with spin–orbit coupling", "program": "The DFT code and BoltzTraP2 26.3.1", "known_error": "In our only tests with gaps over 1 eV in r²SCAN, on three oxides and TiCoSb, whose gaps reach 2.2 eV, it fell short of all 14 measured coefficients, typically by a third. Our checks add no k-points between the lines that a note describes, so a value can occasionally be off by several times what they show, above all where many bands cross near an edge, as in a supercell."}, "notes": ["Each mass is that of one parabolic band with as many electrons and the same conductivity or Seebeck coefficient.", "The values without an axis are for grains of all orientations side by side.", "While one sign of carrier conducts, the coefficient depends on how the relaxation time changes with energy, and not on its length. The second set of values has scattering in proportion to the density of states, which in doped crystals missed measurements by more, nearly always falling short, and sometimes had the wrong sign.", "The highest power factor is sought among the dopings of 10¹⁷ to 10²¹ per cm³ that give the coefficient the carriers' own sign, and leave the Fermi level within 0.5 eV of the gap.", "Doping only moves the Fermi level in the static crystal's bands, which is crude at 10²¹ per cm³. Phonon drag and polarons are left out, and whether the crystal can be so doped or so heated isn't calculated.", "The remaining notes are on the crystal's structure and ground state.", "r²SCAN puts Cu's and Ag's filled d levels too high, so such a compound's gap is typically 1 to 2 eV too narrow, and can close."], "structure": {"cell": {"a": 5.102, "c": 10.316}, "sites": [["Ag", "2b", 0, 0, 0], ["Mg", "2c", "1/3", "2/3", 0.25], ["Al", "2d", "2/3", "1/3", 0.25], ["F", "12i", 0.0253, 0.3874, 0.6517]], "relaxed_in": "r²SCAN", "starting_structure": "a calculated one from the Alexandria database"}, "values": {"net_doping_per_cm3": [1e+18, 1e+19, 1e+20, 1e+21], "seebeck_coefficient_microvolt_per_K": {"300 K": [-427, -234, -80, null], "600 K": [-517, -321, -142, null], "900 K": [-571, -374, -186, null]}, "seebeck_coefficient_with_scattering_by_density_of_states_microvolt_per_K": {"300 K": [-383, -193, null, null], "600 K": [-471, -276, -104, null], "900 K": [-522, -326, -143, null]}, "seebeck_coefficient_by_axis_microvolt_per_K": {"a": {"300 K": [-427, -235, -81, null], "600 K": [-517, -321, -142, null], "900 K": [-571, -374, -186, null]}, "c": {"300 K": [null, null, null, null], "600 K": [-517, -321, -142, null], "900 K": [-571, -373, -186, null]}}, "conductivity_over_relaxation_time_1e18_per_ohm_m_s": {"300 K": [0.047, 0.46, 4.5, null], "600 K": [0.046, 0.45, 4.5, null], "900 K": [0.045, 0.44, 4.4, null]}, "conductivity_over_relaxation_time_by_axis_1e18_per_ohm_m_s": {"a": {"300 K": [0.046, 0.45, 4.4, null], "600 K": [0.045, 0.45, 4.4, null], "900 K": [0.044, 0.44, 4.3, null]}, "c": {"300 K": [null, null, 4.7, null], "600 K": [0.047, 0.47, 4.6, null], "900 K": [0.046, 0.46, 4.5, null]}}, "fermi_level_above_the_conduction_band_bottom_eV": {"300 K": [-0.06, 0.0, 0.12, null], "600 K": [-0.18, -0.06, 0.11, null], "900 K": [-0.32, -0.14, 0.08, null]}, "conductivity_mass_in_electron_masses": {"300 K": [0.61, 0.61, 0.62, null], "600 K": [0.62, 0.62, 0.63, null], "900 K": [0.63, 0.63, 0.64, null]}, "seebeck_mass_in_electron_masses": {"300 K": [0.6, 0.6, 0.6, null], "600 K": [0.6, 0.6, 0.61, null], "900 K": [0.61, 0.61, 0.61, null]}, "highest_power_factor_over_relaxation_time_1e10_W_per_m_K2_s": {"300 K": 3.2, "600 K": null, "900 K": 16}, "doping_at_that_power_factor_per_cm3": {"300 K": 4e+19, "600 K": null, "900 K": 2e+20}, "seebeck_coefficient_at_that_power_factor_microvolt_per_K": {"300 K": -130, "600 K": null, "900 K": -135}, "gap_of_these_bands_eV": 3.45}, "ground_state": {"method": "r²SCAN", "program": "dft", "energy_above_hull_meV_per_atom": 39, "magnetic_order": "none"}, "notes_on_the_results": {"notes": ["The bands have a gap of 3.45 eV, against a gap of 3.54 eV without spin–orbit coupling.", "Within 0.3 eV of their bottom, the conduction bands have minima at Γ (one valley).", "The sums count the calculated bands' states within 1.2 eV of the band edges, with BoltzTraP2's limit on the Fermi function's argument (fd._FD_XMAX) set to 60. For the second set, our script finds the mean squared velocity at each energy in bins of 0.005 meV, on up to eight randomly shifted k-meshes.", "BoltzTraP2 interpolated the bands from 175 k-points that symmetry leaves distinct, and misses further points near the edges by about 1 meV. The crystal's lattice planes lie up to 10.3 Å apart, so each k-point near a band edge was put on a line of 16 across the zone, at right angles to those planes. As a check, the sums were repeated with lines of half as many, and with a Fourier series that is smoother from one line to the next, each time with other random shifts. That changes the given tables of Seebeck coefficients and conductivities by 5% or less, with a coefficient's size taken as at least 86 μV/K and at most 500. Any that it changes by over 5%, or doesn't give, is null, as is an axis's coefficient wherever its conductivity is. So is any mass or power factor that rests on one, or itself changes by over 10%, or whose best doping isn't settled.", "A Seebeck coefficient is also null where the Fermi level would lie over 0.5 eV beyond the gap, which wasn't calculated."]}, "run_times": {"this_property": ["r²SCAN+SOC single point with band energies, 2 runs (18 atoms, 48 k-points): 12 s (bands at 48 k-points) and 17 s (bands at 35 k-points) on 16 vCPUs (AMD EPYC).", "r²SCAN+SOC single point with band energies (18 atoms, 48 k-points, bands at 130 k-points): 84 s on 16 vCPUs (Intel Xeon).", "BoltzTraP2, band interpolation and Boltzmann transport, 3 runs (18 atoms, 12 bands): from 19 s (175 irreducible k-points) to 22 s (91 irreducible k-points) on 4 vCPUs (AMD EPYC), summing to 62 s.", "BoltzTraP2, band interpolation and search for valleys (18 atoms, 12 bands, 51 irreducible k-points): 3 s on 4 vCPUs (AMD EPYC).", "Together these used 34 vCPU-minutes."]}}